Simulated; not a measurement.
{"film": "amorphous In–Ga oxide (In:Ga = 3:1)", "defect": "an oxygen vacancy", "series": "Oxygen vacancies in amorphous In–Ga oxide (In:Ga = 3:1), from site to site", "method": "Plane-wave PAW DFT in our DFT code, at the one k-point (¼, ¼, ¼) and at the film's own fixed lattice. r²SCAN found the structures, with the middle of a smooth cutoff at 330 eV in the searches and then at 540 eV. HSE06, DD-PBE0 and HISS are single points at those structures, at 510 eV. DD-PBE0 has 1/ε∞ = 0.255 of exact exchange, by the film's calculated ε∞, and HISS is a double range-separated hybrid. An even number of electrons was relaxed without spin, and then tested for a lower magnetic state in r²SCAN, but in the hybrids only at saddles with a narrow gap. \"HSE06, relaxed\" is no single point, but has each structure converged again in HSE06. At each charge DFT relaxed starting structures about the site, and for a full shell that stayed there a learned potential proposed more. The lowest form at the site was taken, which needn't be the lowest in the cell. Where hops were searched, it then settled, step by step, into any lower minimum that it reaches with its electrons kept, either over less than 0.2 eV or, if that minimum is no hop away, by a way no higher than its lowest hop. Values are for the settled form unless they say otherwise. A vacancy lies at that O site of the perfect film which is left over when all O are matched to those by the least movement, so it can move while trapped electrons stay on some of the same metals. An ionised one often settles at another site, and its main level then includes that move. Annealing, which wasn't done, would let an ionised one find lower sites and the glass close up further about it, and so raise its levels. A formation energy has the Fermi level at the conduction edge, counts O from ½O₂ and H from ½H₂ at rest, and has Kumagai and Oba's correction for a charge's images. A level (q/q′) is the Fermi level at which those charges tie. Levels are counted from the same method's conduction edge in the perfect cell, with its atoms at rest, so a negative one is in the gap and a positive one in the band. That edge is at Γ, from a 2×2×2 mesh. Electrons that spread over more than a quarter of the atoms are the band's, and give no value. Atoms' shares and charges, lengths and harmonic wavenumbers are r²SCAN's. A free energy adds the ideal gas and three modes for each atom that comes or goes, and no other change in the film's vibrations or edges. To see whether the glass itself had relaxed, each full shell's form was undone, with any missing O put back in the best of up to 25 holes. A form one hop away wasn't, and may include such a gain. It's the end of one of the lowest few hops, and others may end lower. In, Ga and Zn count as bonded to O within 2.65, 2.35 and 2.5 Å, and to H within 2.45, 2.2 and 2.25. A bond to O is broken or made if it passes that by 0.15 Å on both sides. Coordinates are in Å from the O, the vacant site, the H or the middle of two H.", "film's_making": "The film is modelled by 8 cubic, periodic and stoichiometric cells of 180 atoms, with no surface and no hydrogen of their own. A learned potential cooled each from a melt, at 10 K/ps from 1,900 to 700 K, at no pressure. r²SCAN relaxed the cells to zero pressure, though a cube keeps a shear stress of about 1 GPa, and aged them: it put a vacancy (neutral, and +2) or a proton at each O, or a hydride beside each metal atom, relaxed, undid that and relaxed again, and kept any form that was over 0.04 eV lower with no O–O or metal–metal bond. A wider search can still find lower ones. A sputtered or ALD film isn't made so, and its structure may differ.", "known_errors": "At 34 sites r²SCAN's search was repeated with twice the effort and another seed. Of their 60 forms, 49 kept their energy within 0.05 eV. Seven came out lower, by up to 0.4 eV (about 30% of r²SCAN's gap), and four higher, by up to 0.75. Forms in five compositions were relaxed again in cells eight times as large, in r²SCAN at the lower cutoff and with no new search. Some bare vacancies then gave their electrons to the band, and fell by 0.4 to 1.5 eV (30% of r²SCAN's gap or more), so the small cell can hold forms that a film wouldn't. They were all three neutral ones whose filled level lay within 0.3 eV of the conduction edge, three of 13 from there to 0.7, and seven of nine at +1 within 0.6, but none of 13 deeper forms. With electrons kept at the defect, 39 levels moved by 0.05 eV (root mean square; 4% of that gap), and 81 formation energies by 0.06, but 20 others, in which more than five atoms move over 0.5 Å, by 0.18 (15%). At the same structures, 16 r²SCAN levels differed in VASP by 0.04 eV, and 40 formation energies by 0.07 (root mean squares; 3 and 5% of the gap). From each method's conduction edge, 29 levels lay on average 0.57 eV higher in r²SCAN than in the RPA with G₀W₀'s edge, and 0.40 higher in HSE06 (19 and 14% of G₀W₀'s gap). DD-PBE0's and HISS's differed from the RPA's by 2 and 5% of it (root mean squares), though their gaps are 17% wider. Where the ionised vacancy barely stays at its site, how far it settles depends on the search. ", "lab_check": "We found no measured thermodynamic level or formation energy of this defect in an amorphous film, so those and their trends with composition are unchecked. In crystalline ZnO, each method makes the vacancy deep, with no stable +1 charge, as is observed. Its filled level's depth there was 32% (1.0 eV) less than its absorption peak's energy in HSE06, which misses our bar of 0.8 eV, and 9 to 11% less in DD-PBE0 and HISS. With no bar set, 53 neutral vacancies' filled levels in amorphous InGaZnO₄ were compared with the mean optical depths of states in two sorts of transistor, which were put down to vacancies only by comparison with DFT. On average HSE06's were 17 and 31% too shallow, DD-PBE0's 36 and 13% too deep, and HISS's within 15%. HSE06's gap of amorphous InGaZnO₄ is 21% under measured ones, and DD-PBE0's and HISS's are 8 to 9% over.", "cell": {"atoms": "In54 Ga18 O108", "side_Å": 13.27, "film's_density_g/cm³": 6.51}, "site": "cell 1, site 87 (In2Ga), an O that was chosen at random, apart from its cell's others, but its defect then led to a lower form of the cell, in which it needn't be a typical one", "that_O_in_the_perfect_film": {"its_metals_(and_how_many_O_each_has)": "Ga at 1.83 Å (4 O), In at 2.14 Å (6 O), In at 2.31 Å (6 O)", "Bader_charge_e": -1.3, "electron's_potential_energy_over_the_mean_at_O_eV": -0.16, "atoms_within_3.5_Å_xyz": "O 0.00 0.00 0.00; Ga -1.11 1.41 -0.37; In -1.03 -1.84 -0.34; In 1.00 -0.43 2.03; In 1.45 -0.68 -2.18; O 0.79 -2.42 -1.28; O 0.14 -2.42 1.52; O -1.68 1.10 -2.13; O -0.45 3.05 0.10; O 2.78 -1.14 0.98; O -2.84 -1.26 0.61; O -2.73 1.52 0.54; O 1.53 1.57 2.31; O 1.21 1.23 -2.95; O -0.73 0.12 3.36"}, "cell's_gap_eV": {"r²SCAN": 1.36, "HSE06": 2.36, "DD-PBE0": 3.1, "HISS": 3.33, "HSE06, relaxed": 2.4}, "calculated_static_permittivity_in_the_correction": 15.0, "charges": [{"charge": "+2", "starting_structures": "27, of which 5 went to another place or bonding", "has_settled_at_another_O_site": {"its_metals_(and_how_many_O_each_has)": "In at 2.08 Å (6 O), In at 2.14 Å (6 O), In at 2.21 Å (5 O)", "Bader_charge_e": -1.27, "electron's_potential_energy_over_the_mean_at_O_eV": 0.17}, "from_the_chosen_site_Å": 6.16, "film's_change": {"furthest_move": "O by 3.01 Å", "move_over_0.5_Å": "4 O and 2 In", "bonds_broken": "10 In–O", "bonds_made": "8 In–O and 1 Ga–O"}, "atoms_within_3.5_Å_xyz": "O -0.42 -0.05 -1.53; In -2.06 0.79 -0.49; In 0.41 1.48 1.85; In 0.15 -2.16 -1.19; In 1.45 0.64 -2.28; O -1.59 1.85 1.33; O -1.44 -2.50 0.20; O 2.43 1.09 1.16; O 2.06 -1.34 -1.63; O 0.90 -2.54 1.73; O 0.86 3.14 0.49; O -1.81 2.63 -1.35; O -3.41 -0.25 0.76", "formation_energy_eV": {"r²SCAN": 2.36, "HSE06": 2.39, "DD-PBE0": 3.06, "HISS": 3.47, "HSE06, relaxed": 2.46}, "of_which_the_images'_correction_in_r²SCAN_eV": 0.37}, {"charge": "+1", "starting_structures": "4, of which 1 gave electrons to the conduction band", "trapped_electrons": {"of_the_highest_filled_level": "Ga with 3 O has 32% (and gains 0.51 e), In with 5 O has 9% (and gains 0.15 e)", "closest_of_those_metals": "Ga–In at 3.14 Å, against 3.25 in the perfect film"}, "film's_change": {"furthest_move": "In by 0.76 Å", "move_over_0.5_Å": "1 In", "bonds_broken": "1 In–O", "bonds_made": "1 In–O"}, "trapped_electrons'_Kohn–Sham_level_eV": {"r²SCAN": -0.73, "HSE06": -1.26, "DD-PBE0": -1.96, "HISS": -1.9, "HSE06, relaxed": -1.25}, "formation_energy_eV": {"r²SCAN": 3.96, "HSE06": 4.0, "DD-PBE0": 4.34, "HISS": 4.75, "HSE06, relaxed": 4.06}, "of_which_the_images'_correction_in_r²SCAN_eV": 0.08}, {"charge": "0", "starting_structures": "34, of which 5 gave electrons to the conduction band", "trapped_electrons": {"of_the_highest_filled_level": "Ga with 3 O has 27% (and gains 0.79 e), In with 5 O has 12% (and gains 0.33 e)", "closest_of_those_metals": "Ga–In at 2.78 Å, against 3.25 in the perfect film"}, "film's_change": {"furthest_move": "In by 0.76 Å", "move_over_0.5_Å": "1 In", "bonds_broken": "1 In–O and 1 Ga–O", "bonds_made": "1 In–O"}, "atoms_within_3.5_Å_xyz": "Ga -1.12 1.13 -0.27; In -1.00 -1.65 -0.30; In 1.09 -0.51 2.32; O 0.86 -2.23 -1.18; O 0.16 -2.36 1.56; In 1.50 -0.69 -2.35; O -0.61 2.88 0.18; O -1.79 1.13 -2.11; O 1.53 1.54 2.26; O -2.87 1.31 0.50; O -2.84 -1.32 0.66; O 2.79 -1.16 1.13; O 1.19 1.25 -2.95", "trapped_electrons'_Kohn–Sham_level_eV": {"r²SCAN": -0.57, "HSE06": -1.09, "DD-PBE0": -1.79, "HISS": -1.64, "HSE06, relaxed": -1.15}, "formation_energy_eV": {"r²SCAN": 3.77, "HSE06": 3.58, "DD-PBE0": 3.6, "HISS": 3.92, "HSE06, relaxed": 3.61}, "a_lower_form_one_hop_away": {"hop": "the vacancy moves", "barrier_in_r²SCAN_eV": 1.83, "formation_energy_eV": {"r²SCAN": 3.04, "HSE06": 2.97, "DD-PBE0": 2.98, "HISS": 3.4, "HSE06, relaxed": 2.96}}}], "level_(+2/0)_from_the_conduction_edge_eV": {"r²SCAN": 0.71, "HSE06": 0.6, "DD-PBE0": 0.27, "HSE06, relaxed": 0.58}, "that_level_with_the_lower_forms_one_hop_away_eV": {"HSE06": 0.29, "DD-PBE0": -0.04, "HISS": -0.03, "HSE06, relaxed": 0.25}, "stable_charge_at_the_conduction_edge,_before_any_hop": {"r²SCAN": "+2", "HSE06": "+2", "DD-PBE0": "+2", "HISS": "+2", "HSE06, relaxed": "+2"}, "those_methods_agree_on_it": true, "levels_with_every_charge_at_the_chosen_site_eV": {"(+2/0)": {"r²SCAN": 0.02, "HSE06": -0.04, "DD-PBE0": -0.36, "HISS": -0.35, "HSE06, relaxed": -0.05}, "(+2/+1)": {"DD-PBE0": 0.02}, "(+1/0)": {"r²SCAN": -0.19, "DD-PBE0": -0.74, "HISS": -0.83, "HSE06, relaxed": -0.45}}, "notes": ["Adding this defect and undoing it lowered the cell by 0.35 eV in r²SCAN, so the search began again from the lower cell, in which the chosen O may have moved, and all values are counted from that.", "In DD-PBE0 and HISS, the other charge is the stable one after that hop."], "note_on_the_runs": "A run of rough relaxations has up to four, with the time of all and the steps of the longest.", "run_times": ["rough r²SCAN relaxations of a search, in our DFT code, 77 runs (179 to 180 atoms): 58 to 1,237 s each on 8 vCPUs (AMD EPYC).", "relaxations with a learned potential, and not DFT, 6 runs (179 atoms): 6 to 10 s each on one shared H100.", "r²SCAN relaxation and single point, in our DFT code, 8 runs (179 to 180 atoms): 201 to 405 s each on 8 vCPUs (AMD EPYC).", "rough r²SCAN relaxations of a search, in our DFT code, 11 runs (179 to 180 atoms): 189 to 1,731 s each on 4 vCPUs (AMD EPYC, Intel Xeon).", "single points in HSE06, DD-PBE0, HISS, with the search for lower states, in our DFT code, 5 runs (179 to 180 atoms): 44 to 117 s each on one H100.", "HSE06 relaxation and single point, in our DFT code, 5 runs (179 to 180 atoms): 25 to 79 s each on one H100.", "the molecule O₂ in each method, in our DFT code (2 atoms): 43 s on one H200.", "r²SCAN force constants by finite differences, in our DFT code (180 atoms): 545 s on 8 vCPUs (Intel Xeon).", "rough r²SCAN relaxations of a search, in our DFT code (180 atoms): 10 s on one H200.", "single points in r²SCAN, HSE06, DD-PBE0, HISS, with the search for lower states, in our DFT code (180 atoms): 148 s on one H100.", "single points in HSE06, with the search for lower states, in our DFT code (180 atoms): 44 s on one H100.", "r²SCAN relaxation and single point, in our DFT code (180 atoms): 19 s on one H200."]}